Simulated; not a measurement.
{"formula": "CrCl3", "space_group": "C2/m", "property": "an insulator's band gap by Slater's half-occupation idea, a semilocal stand-in for GW", "method": {"name": "the DFT-1/2 method, starting from the crystal as relaxed in r²SCAN+U+rVV10 (U = 1 eV on Cr)", "program": "VASP 6.6.1; Quantum ESPRESSO 7.5 for the free atoms' tabulated potentials", "run_in": "PBEsol-1/2", "in_general": "Ferreira, Marques and Teles's method (2008) adds to PBEsol the change in an atom's potential on losing half an electron, cut off to give the widest gap. It is self-consistent, without spin–orbit coupling. Against Tran and Blaha's measured gaps (2017), ours average 0.3 eV too wide for 32 semiconductors (at worst 1.0), and too narrow for five wide-gap oxides (0.5), seven wide-gap halides (1.0), and copper(I) oxide and halides (0.9). Quantum ESPRESSO's atomic code gives that change in the potential, and VASP the levels. Our own scripts trim the change, add it to the PAW data, choose the shells and radii, and find the band edges.", "caveats": ["The method is poor for magnets. In our tests the gaps of Fe₂O₃, MnO and NiO lay 0.6, 1.6 and 3.3 eV under the measured ones, Cr₂O₃'s wasn't widened, and CoO's and EuO's stayed closed. Both spins have the same correction here, but Doumont, Tran and Blaha (2019) did little better on the first five with one that depends on the spin. It can also err the other way: ferromagnetic GdN got a least direct gap of 1.9 eV, for a measured optical gap of 0.9 (Trodahl et al., 2007).", "Its base functional and its rule for d shells were kept here partly because the alternatives overshot measured gaps further, and this crystal may have been among those compared.", "An early structure has it in P3₂12. This is the accepted one at room temperature, in C2/m."]}, "notes": ["In plain PBEsol, the valence top's projection on the atoms' orbitals is 67% Cr d and 33% Cl p. Half an electron was taken from each of Cr 3d and Cl 3p.", "The method is poor for magnets. In our tests the gaps of Fe₂O₃, MnO and NiO lay 0.6, 1.6 and 3.3 eV under the measured ones, Cr₂O₃'s wasn't widened, and CoO's and EuO's stayed closed. Both spins have the same correction here, but Doumont, Tran and Blaha (2019) did little better on the first five with one that depends on the spin. It can also err the other way: ferromagnetic GdN got a least direct gap of 1.9 eV, for a measured optical gap of 0.9 (Trodahl et al., 2007)."], "caution": "Some of these results are doubtful; see the notes after them.", "values": {"band_gap_in_PBEsol-1/2_in_eV": 1.61, "excess_of_the_least_direct_gap_over_the_band_gap_in_PBEsol-1/2_in_eV": 0.08}, "structure": {"cell": {"a": 5.976, "b": 10.345, "c": 6.086, "beta": 108.55}, "sites": [["Cr", "4g", 0, 0.1666, 0], ["Cl", "4i", 0.2211, 0, 0.2331], ["Cl", "8j", 0.251, 0.3236, 0.2307]], "relaxed_in": "r²SCAN+U+rVV10 (U = 1 eV on Cr)", "starting_structure": "a calculated one from the Materials Project"}, "notes_on_the_results": {"notes": ["Band gap in PBEsol-1/2, by VASP, on the structure and in the magnetic order that r²SCAN+U+rVV10 gave: 1.61 eV, indirect, from the zone-boundary point k = (0, 1, 0) to a point near k = (0.14, 1, 0.36). Both edges belong to the majority spin. The least direct gap within one spin is 1.69 eV, at the zone-boundary point k = (0, 1, 0). Here k is in the reciprocal axes of the conventional cell.", "The radii were scanned on a coarser k-mesh, where plain PBEsol gives a gap of 1.48 eV. Each shell was scanned with the other kept shells corrected. With Cr 3d's potential cut off at 1.57, 1.84 and 2.15 Å, the gap is 1.58, 1.61 and 1.57 eV, against 1.60 without it, so 1.83 Å was taken, at the peak of a curve through those. With Cl 3p's potential cut off at 1.29, 1.51 and 1.77 Å, the gap is 1.57, 1.61 and 1.57 eV, against 1.46 without it, so 1.51 Å was taken.", "With the correction, the projection is 64% Cr d and 35% Cl p at the valence top, and 69% Cr d and 28% Cl p at the conduction bottom. Both edges have much Cr d in them. The correction lowers all of a shell's orbitals alike, so the method is unreliable for such a gap.", "Band gap in r²SCAN+U+rVV10 itself, by our DFT code in the ground state: 2.58 eV, indirect, from the zone-boundary point k = (0, 1, 0) to a point near k = (0.14, 1, 0.36).", "Moments within atomic spheres in PBEsol-1/2: Cr 2.70 μB (r²SCAN+U+rVV10 has 2.74)."], "on_the_method": {"caveats": ["With the correction, the projection is 64% Cr d and 35% Cl p at the valence top, and 69% Cr d and 28% Cl p at the conduction bottom. Both edges have much Cr d in them. The correction lowers all of a shell's orbitals alike, so the method is unreliable for such a gap."]}}, "run_times": {"this_calculation": ["VASP, PBEsol-1/2 ground state and band-edge search, with the coarser runs that choose the correction (8 atoms, 60 k-points, spin-polarised): 9.4 min on 16 vCPUs (AMD EPYC)."]}}